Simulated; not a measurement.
{"formula": "NaCu2SbCl6", "space_group": "R-3", "property": "effective masses", "method": {"name": "r²SCAN+rVV10 without spin–orbit coupling or phonons, as the bare bands' conductivity masses, averaged over each edge's carriers at 300 K", "program": "The DFT code and BoltzTraP2 26.3.1", "known_error": "We have no test on bands as narrow as its holes', whose masses depend strongly on the functional, and whose real carriers often hop as small polarons, while in our tests the electrons' masses of 12 semiconductors were 8% off HSE06's."}, "notes": ["A carrier's mass is the harmonic mean over directions.", "The distance to the next band is the least at one k-point, among the states within 0.1 eV of the edge.", "Spin–orbit coupling on its heavy atoms can change the masses markedly.", "Coordinates of k are in the reciprocal axes of the conventional cell.", "The remaining notes are on the crystal's structure and ground state.", "r²SCAN binds monovalent Cu in halides too weakly against divalent Cu and the metal, by 0.3 to 0.5 eV for each Cu atom in our tests against measurement. So it makes the real CuCl, CuBr and CuI unstable, and halides with less Cu too stable.", "r²SCAN+rVV10 puts Cu's and Ag's filled d levels too high, so such a compound's gap is typically 1 to 2 eV too narrow, and can close.", "With spin–orbit coupling a gap in r²SCAN+rVV10 is usually too narrow, so it needn't be nearer the real one than the gap without."], "structure": {"cell": {"a": 6.675, "c": 18.459}, "sites": [["Na", "3a", 0, 0, 0], ["Cu", "6c", 0, 0, 0.2459], ["Sb", "3b", 0, 0, 0.5], ["Cl", "18f", 0.0012, 0.3385, 0.0846]], "relaxed_in": "r²SCAN+rVV10", "starting_structure": "a calculated one from the Alexandria database"}, "values": {"electron_mass_mₑ": 0.88, "electron_masses_by_direction_mₑ": {"in the ab plane": 0.62, "along c": 6.7}, "electron_density_of_states_mass_mₑ": 1.3, "effective_density_of_conduction_states_at_300_K_per_cm3": 3.9e+19, "conduction_bottom_at": "zone-boundary point k = (0, 0, 1.5)", "distance_to_the_next_conduction_band_eV": 0.5, "hole_mass_mₑ": 10, "hole_masses_by_direction_mₑ": {"in the ab plane": 8.4, "along c": 19}, "hole_density_of_states_mass_mₑ": 15, "effective_density_of_valence_states_at_300_K_per_cm3": 1.5e+21, "valence_top_at": "zone-boundary point k = (0, 0.5, 1)", "distance_to_the_next_valence_band_eV": 0.0}, "ground_state": {"method": "r²SCAN+rVV10", "program": "dft", "energy_above_hull_meV_per_atom": 54, "magnetic_order": "none"}, "run_times": {"this_property": ["r²SCAN+rVV10 single point with band energies (10 atoms, 50 k-points, bands at 40 k-points): 12 s on 4 vCPUs (Intel Xeon).", "r²SCAN+rVV10 single point with band energies, 4 runs (10 atoms, 50 k-points): from 6 s (bands at 164 k-points) to 16 s (bands at 320 k-points) on 16 vCPUs (Intel Xeon), summing to 45 s.", "BoltzTraP2, band interpolation and Boltzmann transport (10 atoms, 6 bands, 422 irreducible k-points): 6 s on 4 vCPUs (Intel Xeon).", "Together these used 13 vCPU-minutes."]}}